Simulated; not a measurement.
{"formula": "CrNiRhIr", "space_group": "Pmm2", "property": "magnetocrystalline anisotropy and orbital moments", "method": {"name": "r²SCAN with spin–orbit coupling, in the projected form, by second variation, summed by tetrahedra", "program": "dft", "known_error": "On 20 ferromagnetic metals in our tests, given their measured structures and orders, it had the measured easy direction for 16 and the anisotropy constant within a factor of two for 10, but another order can reverse its sign. r²SCAN has no unique form for spins that can tilt. On 60 random magnets with small cells, in the DFT code but with smearing, older PAW data and coarser k-meshes, the spin–orbit part in its multicollinear form, which we trust less, differed from the projected form's by a median of 21%, and had the other sign for 6. In the projected form, second variation came within 10% of self-consistent runs for 56 of the 58 of those that had both."}, "notes": ["With so heavy an element, second variation can be a third off a self-consistent result.", "The anisotropy is for 0 K, and includes the dipolar energy. We haven't tested the orbital moments against measurements.", "The remaining notes are on the crystal's structure and ground state.", "r²SCAN puts the magnetic metals Cr, Fe and Co too low in energy beside many of their compounds, so one that has been made can seem unstable, most of all where that element is among its competing phases.", "r²SCAN can give a metal moments that are too large, or that the real one lacks, and can choose the wrong order."], "caution": "The crystal's structure or ground state is in some doubt; see the notes after the results.", "structure": {"cell": {"a": 2.706, "b": 3.564, "c": 5.349}, "sites": [["Cr", "1a", 0, 0, 0], ["Ni", "1a", 0, 0, 0.4957], ["Rh", "1d", 0.5, 0.5, 0.7412], ["Ir", "1d", 0.5, 0.5, 0.2485]], "relaxed_in": "r²SCAN", "starting_structure": "a calculated one from the Alexandria database"}, "values": {"anisotropy_constant_MJ_per_m3": 1.6, "anisotropy_energy_meV_per_magnetic_atom": 0.26, "easy_axis": "b", "hard_axis": "a", "direction_is_clear_of_the_k_point_error": true, "spin_magnetisation_T": 0.14, "orbital_moments_μB": {"spins along b": {"Cr": 0.006, "Ni": 0.074, "Rh": 0.048, "Ir": 0.109}, "spins along c": {"Cr": 0.038, "Ni": 0.046, "Rh": 0.045, "Ir": 0.124}}}, "ground_state": {"method": "r²SCAN", "program": "dft", "energy_above_hull_meV_per_atom": 77, "magnetic_order": "ferrimagnetic", "kind_of_order_is_decided_in_this_method": false}, "notes_on_the_results": {"notes": ["In the calculated order, spins are opposed in all of the Cr–Ni pairs at 2.65 Å and in all at 2.70 Å. The real crystal's pattern can be another.", "Spin–orbit coupling is added to the collinear state by second variation. In r²SCAN the spin moments within atomic spheres are Cr 2.27, Ni −0.89, Rh −0.47, Ir −0.47 μB. The magnetic atoms are taken to be those of Cr and Ni.", "The easiest direction is b. Spins along c cost 0.257 meV per magnetic atom more, and along a, the hardest, 1.047. The barrier between the first two is K = 1.60 MJ/m³, to within about 0.32 from the k-points and how they are summed.", "In meV per magnetic atom, the energy along c less that along b is made of +0.225 from spin–orbit coupling in second variation with smearing, +0.009 from removing the smearing and +0.023 from the dipolar fields between the atoms (without a sample's shape). Half the change in each element's spin–orbit energy is Cr +0.099, Ni +0.212, Rh +0.279, Ir −0.283. That splits what two elements cause together equally between them, and would add up to the first part if second order were exact.", "Orbital moments are means over a site's atoms, projected on orthogonalised (Löwdin) atomic orbitals, in second variation, and positive where parallel to the atom's spin.", "The anisotropy field 2|K|/M would be 29.1 T and the hardness 10.26, but no field, magnetic hardness or energy product is given as a value where μ₀M is under 0.2 T.", "The dipolar part is summed over the spin density of the run without spin–orbit coupling. It leaves out each atom's field on itself, taking an atom to be all the points that lie nearest to it. With touching spheres as the atoms, it would be +0.022 meV per magnetic atom, in place of +0.023.", "In its projected form, r²SCAN sees the spin density only along the direction that is being tested, so a tilt of the spins away from that direction has no exchange field.", "The finest k-mesh has 20,736 points. The directions' energies are summed on it by tetrahedra, which have no smearing but converge more slowly with the k-mesh. The density, the spin and orbital moments and the elements' shares have a Gaussian smearing of 0.1 eV. The PAW data and the cutoff, of 627 eV, are the defaults of the DFT code.", "The remaining notes are on the crystal's structure and ground state.", "The magnetic order is undecided, since the lowest states are too close to rank with confidence."]}, "run_times": {"this_property": ["r²SCAN single point (4 atoms, 768 k-points, spin-polarised): 44 s on 4 vCPUs (Intel Xeon).", "NumPy and SciPy, dipolar sum over the spin density: 2 s on 4 vCPUs (Intel Xeon).", "r²SCAN single point with force-theorem magnetic anisotropy, continued from the converged state, 2 runs (4 atoms, 768 k-points, spin-polarised): 5.0 min (6,144-point k-mesh for the non-self-consistent bands) and 10 min (20,736-point k-mesh for the non-self-consistent bands) on 4 vCPUs (Intel Xeon).", "Together these used 65 vCPU-minutes."]}}